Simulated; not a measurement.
{"formula": "KInS2", "space_group": "C2/c", "property": "relaxed structure and ground state", "method": {"name": "PBE", "program": "VASP 6.6.1", "in_general": "The crystal is relaxed with density functional theory in VASP, a plane-wave PAW code, using PBE, a GGA functional, with spin. DFT starts from a learned potential's guess (PET-MAD or PET-OMat) where that lies near the starting structure, and from the starting structure too where the guess goes far. A few collinear magnetic orders are tried wherever a moment survives, and the relaxation keeps the starting symmetry unless such an order lowers it. All this is at 0 K, for perfectly ordered crystals, without zero-point energy, spin–orbit coupling, a Hubbard U or long-range dispersion forces. VASP gives the energies, forces and stresses, and our own optimiser moves the atoms and the cell, with the stress corrected for the finite cutoff."}, "structure": {"cell": {"a": 11.193, "b": 11.196, "c": 15.246, "beta": 100.78}, "sites": [["K", "8f", 0.0357, 0.1893, 0.3836], ["K", "8f", 0.216, 0.4396, 0.1184], ["In", "8f", 0.1002, 0.1882, 0.6557], ["In", "8f", 0.1479, 0.4361, 0.8452], ["S", "4e", 0, 0.4293, 0.25], ["S", "4e", 0, 0.947, 0.25], ["S", "8f", 0.0488, 0.3125, 0.9463], ["S", "8f", 0.202, 0.0637, 0.5558], ["S", "8f", 0.2408, 0.1883, 0.2489]], "relaxed_in": "PBE", "starting_structure": "a measured one from the Crystallography Open Database", "before_relaxation": {"space_group": "C2/c", "cell": {"a": 11.003, "b": 10.995, "c": 15.021, "beta": 100.6}, "sites": [["K", "8f", 0.0342, 0.1874, 0.384], ["K", "8f", 0.2168, 0.4382, 0.1165], ["In", "8f", 0.1004, 0.1885, 0.6552], ["In", "8f", 0.1478, 0.4361, 0.8448], ["S", "4e", 0, 0.4284, 0.25], ["S", "4e", 0, 0.9487, 0.25], ["S", "8f", 0.0485, 0.3129, 0.9464], ["S", "8f", 0.2017, 0.0643, 0.5557], ["S", "8f", 0.2403, 0.1879, 0.2494]]}}, "values": {"volume_Å3_per_atom": 29.32, "density_g_per_cm3": 3.09, "formation_energy_eV_per_atom": -0.957, "band_gap_eV": 2.06, "least_direct_gap_eV": 2.06, "magnetic_order": "none"}, "measured": ["Measured at an unlisted temperature: a = 11.003 Å, b = 10.995 Å, c = 15.021 Å and β = 100.60° (Eisenmann and Hofmann, Zeitschrift für Kristallographie 195, 318, 1991; COD 8104474). The relaxed volume is 5.1% larger. In the measured cell, the relaxed fractional coordinates put every atom within 0.04 Å of its measured place."], "notes_on_the_results": {"notes": ["Relaxed KInS₂: space group C2/c, 32 atoms in the primitive cell, 29.32 Å³ per atom, 3.09 g/cm³", "Neighbours: K1 has 6 S at 3.23 to 3.37 Å [distorted KS₆ trigonal prism; 2 more S at 4.01 to 4.11 Å]. K2 has 6 S at 3.25 to 3.43 Å [distorted KS₆ trigonal prism; 2 more S at 4.05 to 4.10 Å]. In1 and In2 have 4 S at 2.48 to 2.50 Å [InS₄ tetrahedron, angles 105 to 112°]. S1, S2 and S5 have 2 In at 2.49 to 2.50 Å (105 to 106° apart) and 4 K at 3.35 to 3.43 Å. S3 and S4 have 2 In at 2.48 to 2.49 Å (104 to 107° apart) and 2 K at 3.23 to 3.28 Å. The shortest In–In distance is 3.92 Å, K–In 3.93 Å and K–K 3.95 Å.", "Formation energy: −0.957 eV per atom, from bcc K (space group Im-3m), tetragonal In (space group I4/mmm) and orthorhombic S₈ (space group Fddd).", "Magnetism: no moments survive from a start with parallel spins.", "Band gap (PBE): 2.06 eV, direct, at Γ. The valence bands are as high at a point near k = (0.19, 0.19, −0.11), to within 0.01 eV. Here k is in the reciprocal axes of the conventional cell."]}, "run_times": {"this_calculation": ["The learned potential PET-MAD, first guess at the structure, which DFT may not use (32 atoms): 13 s on 4 vCPUs (AMD EPYC).", "VASP, PBE single point, 2 runs (32 atoms): 2.7 min (9 k-points, spin-polarised, light settings) and 6.4 min (24 k-points) on 32 vCPUs.", "The learned potential PET-OMat, finite-difference Hessian to precondition DFT's relaxation (32 atoms): 12 s on 4 vCPUs (Intel Xeon).", "VASP, PBE relaxation (32 atoms, 9 k-points, 3 steps): 5.4 min on 32 vCPUs (AMD EPYC).", "VASP, PBE single point with band energies (32 atoms, 12 k-points, bands at 76 k-points): 24 min on 32 vCPUs (Intel Xeon).", "Together these used 21 vCPU-hours."]}}